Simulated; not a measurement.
{"defect": "a dangling bond on O, backed by one Si", "passivant": "Cl in place of the O", "place": "5.8 Å into the amorphous SiO₂ from interface 1, strained Si₀.₇₅Ge₀.₂₅(110) under SiO₂", "stack": "SiO₂ on strained Si₀.₇₅Ge₀.₂₅(110)", "series": ["one dangling bond's passivants (at H129, a dangling bond on O, backed by one Si) in a stack of SiO₂ on strained Si₀.₇₅Ge₀.₂₅(110), by the passivant", "Cl in place of the X (X is the site's own atom), at the dangling bond that H129 leaves in a stack of SiO₂ on Si(110), and in stacks of the same bonding, by the channel's share of Ge"], "model": "The clean cell has 231 atoms and is 10.9 × 11.5 Å in the plane. It repeats 19 Å of Si₀.₇₅Ge₀.₂₅ and 12 Å of amorphous SiO₂, with no vacuum. In the plane the Si₀.₇₅Ge₀.₂₅ has r²SCAN's lattice constant of Si (a = 5.444 Å). The alloy has its share of Ge in each plane, at random, but its atoms that bond to the film's anions are all Si, and so are those that bear H. Its band edges are those of a 16-atom cell, which in r²SCAN lay within 0.06 eV (about 10% of the gap) of the mean of six random 64-atom ones. The film is one small, fully bonded network of about 2.3 g/cm³, which stands in for the glass. The channel's atoms with one, two and three bonds to O number 10, 1 and 0 at interface 1, and 10, 0 and 0 at interface 2. The cell has the bonds of a model of SiO₂ on Si(110). That is one of 48 networks that were annealed by switching bonds under a model of springs, with six H atoms on chosen sorts of site. The learned potential PET-MAD relaxed the lowest, and r²SCAN chose among eight for a low energy, a clean gap, a small field in the channel and a usual density. The cell was aged until 47 anneals and pushes with PET-MAD proposed nothing that r²SCAN put 0.01 eV lower. r²SCAN then relaxed its atoms and its period. A real interface has many local structures, and this is only one.", "method": "Plane-wave PAW DFT in our DFT code, with waves that fade out about a cutoff of 510 eV and end at 561, the one k-point (¼, ¼, ¼) and 0.01 eV of Gaussian smearing. The meta-GGA r²SCAN and the screened hybrid HSE06 each relaxed all the atoms, at a fixed lattice. The learned potential PET-MAD, which knows no charge, relaxed 11 starts of the bare defect and 12 with the passivant, and proposed their forms. Rough neutral single points, and then the relaxed states' orbitals, suggested which charges could be stable with the Fermi level between about -1.6 and 2.5 eV on HSE06's scale below. No charge past ±4 was tried, nor past ±2 in a cell that differs from the clean one only by an O atom or an added H. r²SCAN relaxed the likeliest forms, and any that were built by rule, with the charge 0 or −1 when bare and 0 with the passivant. HSE06 relaxed the lowest of them, and further starts. Each charge's lowest state was then solved again with a free spin and a search for lower electronic states. A charge counts only if it stays at the defect, and its periodic images are removed by this study's own solution of Komsa and Pasquarello's model for layered dielectrics. The single points are only of the charges that HSE06 holds. So small a cell can't show a shallow level. A layer's band edges are calculated apart, in the same functional on a k-mesh, and lined up by the potential at its inner atoms. They are the bulk material's, and lack a thin layer's confinement, though a monolayer's are those of the lone sheet. A crystal's have r²SCAN's shift from spin–orbit coupling, which nothing else has, and a glass's lie in the tails of its bands. No energy has vibrations or temperature.", "known_errors": "Against 10 measured activation energies of H₂'s reaction with dangling bonds and of the H's loss, with zero-point terms, HSE06 was 0.35 eV off on average (16% of their size). That missed our marks, but beat predicting no change between like cases. The others' mean misses were: HISS 0.36 eV (17%), r²SCAN 0.39 eV (18%). At the Si and Ge of a channel, its barriers counted from H₂ in the gas were on average 0.33 eV too low (21%), and its energies to free an H atom 0.48 eV too high (18%). Some of the measured barriers count from H₂ dissolved in the oxide, which could move that first error by 0.1 eV (6%) either way. Those are all in Si, SiGe, SiC or SiO₂, and no other material's, passivant's or step's energy was checked. r²SCAN's anharmonic X–H stretches were on average 2.6% from 12 measured ones, some of them on free surfaces. That failed our check, as it did no better between like cases than predicting no change. Against 10 measured levels of dangling bonds at Si and SiC under SiO₂, HSE06 was 0.58 eV off on average (28% of the gap). That failed our check, as it did no better between like cases than predicting no change. On Si its +1/0 levels were on average 0.31 eV too low (28%), and its 0/−1 levels 0.13 eV too high (12%). On SiC those of a C adatom over a second-layer C, which may not be the measured centre, were 2.01 eV too high (62%). Against 46 measured levels of main-group defects in bulk crystals, placed in the middle of such stacks' channels, HSE06 gave a value for 43, and was 0.13 eV off on average (7% of the gap). That missed our marks, but beat predicting no change between like cases. Against 24 measured levels of transition metals placed likewise, HSE06 was 0.18 eV off on average (13% of the gap). That passed our check. Against 9 measured levels in insulators, which are less surely assigned, HSE06 gave a value for 7, and was 0.54 eV off on average (8% of the insulator's calculated gap), mostly too low. That missed our marks, but beat predicting no change between like cases. Against 36 measured valence offsets at insulators, HSE06 was 0.73 eV off on average (36% of their size), mostly too low. That missed our marks, but beat predicting no change between like cases. HSE06's isotropic hyperfine couplings were a median of 22% from 9 measured ones. That missed our marks, but beat predicting no change between like cases. A 4×4 k-mesh moved r²SCAN's formation energies of seven defects by up to 0.03 eV (about 1%) in a stack on Si that is 12 Å wide, and a Si vacancy's by 0.18 eV (about 5%) in one of 11 Å. The search for forms had one round unless the method says two, and it can miss a lower one, above all in a glass. After one round, a harder search put some charge over 0.1 eV lower in r²SCAN in 18 of 70 random defects, by 0.55 eV on average (19% of those formation energies) and up to 1.3. After two, a third round did so in 8 of 50 others, by 0.47 eV on average (23% of those formation energies) and up to 1.0. A state with fewer than two unpaired electrons had our DFT code's light search for lower electronic states, and its standard one lowered none of 180 such states. In 139 defects, VASP's r²SCAN levels on the same structures differed by 0.02 eV on average (0.8% of the first layer's HSE06 gap). In 73 cases drawn at random, a wider search from another seed found a passivated form over 0.1 eV lower in r²SCAN for 21, by up to 3.44 eV (74% of its binding energy). In 69 cases, VASP's r²SCAN binding energy on the same structures differed by 0.03 eV on average (0.5%).", "notes": ["Bare: The defect may have further levels in its own layer's wider gap, since a charge whose orbital lies in the bands of Si₀.₇₅Ge₀.₂₅ can't be kept on it here.", "Bare: At a level outside the gap of Si₀.₇₅Ge₀.₂₅, one of the two charges would in time give its carrier to those bands. It stays at the defect here, since this thin cell's gap is wider or its own atoms hold it.", "Bare: In TASK charge 0 has another spin than in HSE06.", "With the passivant: No other charge was run, as no form had an orbital at the defect that could take one in that range. This cell can't show a shallow level.", "With the passivant: The defect may have further levels in its own layer's wider gap, since a charge whose orbital lies in the bands of Si₀.₇₅Ge₀.₂₅ can't be kept on it here."], "conventions": "Edges, levels and orbitals count from each functional's own valence edge of Si₀.₇₅Ge₀.₂₅, where that layer comes nearest to the bare defect. A built-in field makes that edge vary with depth, which moves any energy that changes the charge. A binding energy is what it takes to remove the passivant, and a reaction energy is negative where passivation gives energy off. An energy at an edge or at mid-gap has the Fermi level there in Si₀.₇₅Ge₀.₂₅, and each defect in its lowest held charge. Atoms keep their numbers in the clean stack, added ones follow those, and z runs across the layers. Each near atom is at its periodic image nearest the defect, so a bond may cross the cell's edge. An IAO charge is an atom's charge in our DFT code's intrinsic atomic orbitals.", "band_edges_eV": {"HSE06": {"Si₀.₇₅Ge₀.₂₅": {"valence": 0.0, "conduction": 0.9}, "amorphous SiO₂": {"valence": -3.82, "conduction": 3.65}}, "HISS": {"Si₀.₇₅Ge₀.₂₅": {"valence": 0.0, "conduction": 1.16}, "amorphous SiO₂": {"valence": -4.33, "conduction": 4.21}}, "TASK": {"Si₀.₇₅Ge₀.₂₅": {"valence": 0.0, "conduction": 0.82}, "amorphous SiO₂": {"valence": -3.58, "conduction": 4.92}}, "r²SCAN": {"Si₀.₇₅Ge₀.₂₅": {"valence": 0.0, "conduction": 0.55}, "amorphous SiO₂": {"valence": -3.21, "conduction": 3.15}}, "G₀W₀ from HSE06, in the bulk crystal, on HSE06's scale, with no like correction to the defect's levels": {"known_error": "G₀W₀'s edges aren't shown to be better than the hybrids'. It has no vertex terms or vibrations, its gap of Si is 1.41 eV, or 26% over the 1.12 measured at room temperature, and a start from r²SCAN made seven crystals' gaps 6 to 15% narrower.", "Si₀.₇₅Ge₀.₂₅": {"valence": -0.55, "conduction": 0.61}}}, "reaction_energy_at_mid-gap_eV": {"exchanging atoms with Cl₂ molecules and O₂ molecules": {"HSE06": -0.21, "HISS": -0.22, "r²SCAN": -0.16}}, "effect on the gap of Si₀.₇₅Ge₀.₂₅": {"bare, it has the charge −1 across the gap, as a fixed charge or an ionised acceptor; with the passivant, it is neutral across the gap": ["HSE06", "HISS", "r²SCAN"]}, "lowest_held_charges_as_the_Fermi_level_rises_through_that_gap": {"bare": {"HSE06": ["−1"], "HISS": ["−1"], "TASK": ["−1"], "r²SCAN": ["−1"]}, "passivated": {"HSE06": ["0"], "HISS": ["0"], "r²SCAN": ["0"]}}, "charge_transition_levels_eV": {"bare": {"0/−1": {"HSE06": -0.7, "HISS": -0.45, "TASK": -0.58}}, "passivated": "No deep level was found."}, "agreement_of_the_functionals": {"all_give_the_reaction_with_the_elements_one_sign": true, "all_give_one_effect_on_the_gap": true}, "bare_at_mid-gap_in_HSE06": [{"charge": "−1", "net_spin_moment_mu_B": 0, "atoms": [{"atom": "O128", "bonds_angstrom": {"Si140": 1.585, "Si134": 1.802}, "bond_angles_degrees": [131.6], "iao_charge": -0.94, "iao_charge_in_the_clean_stack": -0.85}], "new_bonds_angstrom": {"O128–Si134": 1.8}, "largest_move_of_a_host_atom_angstrom": {"within 5 Å": 1.31, "beyond": 0.44}, "included_correction_for_periodic_images_eV": 0.12}], "passivated_in_HSE06": [{"charge": "0", "net_spin_moment_mu_B": 0, "atoms": [{"atom": "Cl232", "bonds_angstrom": {"Si140": 2.029}, "iao_charge": -0.29}], "new_bonds_angstrom": {"Si140–Cl232": 2.03}, "largest_move_of_a_host_atom_angstrom": {"within 5 Å": 0.07, "beyond": 0.06}, "included_correction_for_periodic_images_eV": 0.0, "near_atoms_angstrom": {"Cl232": [0.0, 0.0, 0.0], "Si140": [1.99, 0.37, 0.13], "O167": [2.24, 1.87, -0.4], "O215": [2.45, 0.12, 1.66], "O160": [2.78, -0.61, -0.88], "O225": [-1.07, -2.84, 1.32], "O163": [-2.94, -1.07, -1.19], "O187": [0.55, -1.61, 3.03], "Si156": [1.62, 2.61, -1.71], "O191": [0.24, 3.3, -1.21], "O178": [1.54, -3.01, 1.02], "Si134": [0.34, -2.9, 2.09], "O222": [1.5, 1.54, -2.9], "O190": [-2.32, 2.88, -1.08], "O204": [-3.74, 0.0, 1.12], "O228": [0.62, -0.67, -3.87], "Si138": [-1.15, 3.9, -0.67]}}], "run_times": ["r²SCAN relaxation in our DFT code, 7 runs (230 to 231 atoms): 51 to 556 s each on 16 vCPUs (AMD EPYC, Intel Xeon).", "search of the defect's forms with the learned potential PET-MAD, 2 runs (230 atoms): 121 to 189 s each on 16 vCPUs (AMD EPYC, Intel Xeon).", "r²SCAN single point with a search for lower states in our DFT code, 2 runs (230 to 231 atoms): 128 to 155 s each on 16 vCPUs (AMD EPYC).", "r²SCAN rough single points on the proposed forms in our DFT code, 2 runs (230 atoms): 112 to 122 s each on 16 vCPUs (AMD EPYC, Intel Xeon).", "HSE06 relaxation in our DFT code (231 atoms): 279 s on 16 vCPUs (AMD EPYC).", "HSE06 single point with a search for lower states in our DFT code, 3 runs (230 to 231 atoms): 31 to 73 s each on one H200.", "HSE06 relaxation in our DFT code, 4 runs (230 atoms): 14 to 83 s each on one H200.", "HISS single point with a search for lower states in our DFT code, 3 runs (230 to 231 atoms): 46 to 105 s each on one H200.", "TASK single point with a search for lower states in our DFT code, 3 runs (230 to 231 atoms): 124 to 749 s each on 16 vCPUs (AMD EPYC, Intel Xeon).", "r²SCAN relaxation in our DFT code, 2 runs (230 atoms): 10 to 12 s each on one H100.", "r²SCAN single point with a search for lower states in our DFT code (230 atoms): 12 s on one H100.", "HSE06 relaxation in our DFT code (230 atoms): 14 s on one H100.", "HSE06 single point with a search for lower states in our DFT code (230 atoms): 33 s on one H100.", "HISS single point with a search for lower states in our DFT code (230 atoms): 49 s on one H100."]}